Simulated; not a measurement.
{"formula": "CaHf2N3", "space_group": "P6_3/mmc", "property": "orbital make-up of the electronic states", "method": {"name": "r²SCAN, with Löwdin's projections of the states", "program": "our DFT code", "known_error": "In our tests on 61 crystals, our DFT code and VASP agreed within 0.05 eV on a centre and 1 point on a share nine times in ten, but another choice of orbitals often changes a share by 10 to 60% of itself, and typically moves a centre by 0.1 eV, or by 0.3 for an early metal's d and 0.7 for a metal's p."}, "notes": ["Our DFT code projects the states on free atoms' orbitals, made orthogonal by Löwdin's method, and our own script averages over energy, so counts and shares are approximate.", "A shell's centre is the mean energy of the middle 80% of its filled states, over all its element's atoms, and its marks are the means around their 10% and 90% points. Its count includes its share of the bonds, so a formally empty shell has one too.", "What a shell has below the lowest energy that is counted, as in the 2s bands of N, O and F, is left out, so its count can be short.", "Energies are from the Fermi level, and states are counted down to −12 eV. A shell may have gaps between its marks, so its centre is a mean and needn't be a level. Weight in a distant band can pull a mark far out, and the centre too.", "Densities of states are of both spins, and are converged to about 5%, except beside narrow peaks and in dips. Those at the Fermi level are averaged over about 0.1 eV, so beside a steep edge they take in its tail.", "The rest of the states lies in shells that aren't named, such as most elements' outer s, or in no orbital, as between the atoms. Most metals' empty p shells aren't projected on, so their neighbours' counts and shares take in part of that weight.", "The empty d shell of Ca is projected on for the shares, and not for the counts.", "The d shell of Ca is wide enough to take in part of the neighbours' states, so its weight at the Fermi level can be too high.", "These states are calculated without spin–orbit coupling, which would split Hf 5d."], "structure": {"cell": {"a": 3.238, "c": 16.481}, "sites": [["Ca", "2b", 0, 0, 0.25], ["Hf", "4f", "1/3", "2/3", 0.0812], ["N", "2a", 0, 0, 0], ["N", "4f", "1/3", "2/3", 0.6513]], "relaxed_in": "r²SCAN", "starting_structure": "a calculated one from the Alexandria database"}, "values": {"filled_shells": {"Hf 5d": {"electrons_per_atom": 2.2, "centre_eV": -4.82, "lower_mark_eV": -6.9, "upper_mark_eV": -1.2}, "N 2p": {"electrons_per_atom": 4.3, "centre_eV": -4.68, "lower_mark_eV": -6.6, "upper_mark_eV": -3.2}}, "states_at_the_fermi_level_per_eV_per_atom": 0.18, "mean_states_per_eV_per_atom_in_ranges_from_the_fermi_level": {"−1.5 to 0 eV": 0.11, "−0.3 to 0 eV": 0.17, "0 to 0.3 eV": 0.21, "0 to 1.5 eV": 0.28}, "shares_at_the_fermi_level_percent": {"Hf 5d": 63, "N 2p": 21, "Ca 3d": 12, "the rest": 5}, "states_at_the_fermi_level_per_eV_per_atom_of_its_element": {"Ca 3d": 0.13, "Hf 5d": 0.35, "N 2p": 0.075}}, "ground_state": {"method": "r²SCAN", "program": "our DFT code", "energy_above_hull_meV_per_atom": 18, "magnetic_order": "none"}, "notes_on_the_results": {"notes": ["Within 1.5 eV of the Fermi level the density of states, per eV and atom and averaged over about 0.1 eV, is highest (0.38) at +1.05 eV. Within 1.5 eV of the Fermi level it is lowest (0.023) at the lower end of that range.", "The remaining notes are on the crystal's structure and ground state.", "The crystal lies 18 meV per atom above another structure of this formula, one from our own calculations in space group P-3m1."]}, "run_times": {"this_property": ["Our DFT code, r²SCAN single point with density of states, 2 runs (12 atoms, 507 k-points, 2,116-point k-mesh for the density of states): 16 to 17 s each on 16 vCPUs (AMD EPYC).", "Of these, the runs added for the analysis of the shells (methods run: r²SCAN) used 4.5 vCPU-minutes.", "Of these, the runs added for the analysis of the Fermi level (methods run: r²SCAN) used 4.3 vCPU-minutes.", "A calculation may also rest on runs that weren't added for it."]}}